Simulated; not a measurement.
{"formula": "PrFeSi2", "space_group": "Cmcm", "property": "magnetic ground state among collinear orders", "method": {"name": "r²SCAN", "program": "our DFT code", "known_error": "On metals of V to Ni other than oxides and halides in our tests, it told rightly whether a magnet has a net moment or is an antiferromagnet in 82 of 96, made strong magnets' net moments 14% too large on average, and gave moments to 13 of 22 that have no magnetic order. Its competing phases and elements may have used one too. Put on one zero, their energies agreed within 0.13 meV per atom in nine of ten, but about one magnetic run in fifty ended in another state."}, "notes": ["The moments are spins alone, and a site's is that within a sphere whose radius is about 0.4 of its atom's shortest bond.", "Pr is calculated as trivalent, with its 4f electrons held in the core, so their moment and levels are left out. Its PAW file is pslibrary's, regenerated with an added f projector that was set by agreement with VASP.", "r²SCAN can give a metal moments that are too large, or that the real one lacks, and can choose the wrong order."], "caution": "Some of these results are doubtful; see the notes after them.", "values": {"magnetic_order_without_4f_moments": "antiferromagnetic", "kind_of_order_is_decided_in_this_method": true, "net_moment_without_4f_moments_μB_per_formula_unit": 0.0, "site_moments_without_4f_moments_μB": {"Fe": [2.25, -2.25]}, "list_of_orders": [{"order": "spins opposed in none of the Fe–Fe pairs at 2.89 Å, none at 4.03 Å, none at 4.12 Å and all at 8.95 Å", "energy_meV_per_magnetic_atom": -1.6}, {"order": "parallel spins", "energy_meV_per_magnetic_atom": 0}, {"order": "the ground state's order (spins opposed in half of the Fe–Fe pairs at 2.89 Å, all at 4.03 Å, all at 4.12 Å and half at 8.95 Å)", "energy_meV_per_magnetic_atom": 43}, {"order": "spins opposed in 1/4 of the Fe–Fe pairs at 2.89 Å, half at 4.03 Å, half at 4.12 Å and 1/4 at 8.95 Å", "energy_meV_per_magnetic_atom": 80}, {"order": "spins opposed in all of the Fe–Fe pairs at 2.89 Å, none at 4.03 Å, none at 4.12 Å and all at 8.95 Å", "energy_meV_per_magnetic_atom": 122}]}, "structure": {"cell": {"a": 4.156, "b": 17.133, "c": 4.057}, "sites": [["Pr", "4c", 0, 0.1042, 0.25], ["Fe", "4c", 0, 0.7496, 0.25], ["Si", "4c", 0, 0.3172, 0.25], ["Si", "4c", 0, 0.4632, 0.25]], "relaxed_in": "r²SCAN", "starting_structure": "a measured one from the Crystallography Open Database"}, "measured": ["The measured magnetic order of its Pr atoms is ferromagnetic, at low temperature (quoted by Malaman et al., Journal of Magnetism and Magnetic Materials, 1990). The calculation holds the 4f electrons of Pr in the core, and so leaves out their moments.", "A real order can be non-collinear, or repeat over a longer distance than any of the few arrangements that are calculated."], "ground_state": {"method": "r²SCAN", "program": "our DFT code", "energy_above_hull_meV_per_atom": 0}, "notes_on_the_results": {"notes": ["By their coarse meshes of k-points, the list's energies can be several meV off.", "Spins are opposed in half of the Fe–Fe pairs at 2.90 Å and in all at 4.06 Å. The spins form alternating (111) layers, 2.9 Å apart.", "This is the lowest state found from ten collinear starts. The list's distances and energies, per Fe, are from rougher runs with fewer k-points, on the structure relaxed from parallel spins. With the two compared states relaxed and with the full k-points, this state lies 9.0 meV per Fe below parallel spins. The order that is lowest in the list ends 4.5 meV per Fe above this one. The list leaves out further states, from +123 up.", "In its magnetic order, a distortion strains the crystal by up to 0.8%, which is averaged out in the structure that is given."]}}